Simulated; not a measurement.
{"formula": "Mg3Rh2Cu3", "space_group": "Pmmm", "property": "Bader charges", "method": {"name": "r²SCAN, with Bader's analysis of the density", "program": "our DFT code", "known_error": "In our tests on over 100 crystals, our DFT code's and VASP's mean charges of an element differed by 0.01 e in the median, and by about 0.3 e at most, in perchlorates, where our DFT code's match a calculation with all the electrons."}, "notes": ["Sites are numbered by element in the order of the structure's list, and are given only where an element's atoms differ by 0.05 e or more.", "A Bader charge is not an oxidation state: in a salt it's usually smaller, and in an alloy it also counts how the atoms share the space.", "Our own script averages the atoms' charges, and gives any maximum of the density on a bond between two like atoms of a non-metal or metalloid to those atoms.", "Electrons between the atoms, as in an electride, count as an atom's unless the density has a maximum there."], "values": {"mean_charges_e": {"Mg": 1.57, "Rh": -1.58, "Cu": -0.52}, "charges_of_unlike_sites_e": {"Cu1": -0.12, "Cu2": -0.71}, "mean_basin_volumes_Å3": {"Mg": 5.3, "Rh": 23.9, "Cu": 16.1}}, "structure": {"cell": {"a": 4.109, "b": 4.214, "c": 6.466}, "sites": [["Mg", "1a", 0, 0, 0], ["Mg", "1c", 0, 0, 0.5], ["Mg", "1f", 0.5, 0.5, 0], ["Rh", "2s", 0.5, 0, 0.2552], ["Cu", "1h", 0.5, 0.5, 0.5], ["Cu", "2r", 0, 0.5, 0.2682]], "relaxed_in": "r²SCAN", "starting_structure": "a calculated one from the Alexandria database"}, "ground_state": {"method": "r²SCAN", "program": "our DFT code", "energy_above_hull_meV_per_atom": 59, "magnetic_order": "none"}, "run_times": {"this_property": ["Our DFT code, r²SCAN single point with Bader charges (8 atoms, 810 k-points): 36 s on 4 vCPUs (AMD EPYC)."]}}